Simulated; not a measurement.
{"formula": "KCdSb", "space_group": "P4/nmm", "property": "point defect", "of": {"defect": "In on Cd's site"}, "method": {"name": "r²SCAN+rVV10 supercell at one k-point, searched from several starting structures in PBEsol, corrected for its size, and set against HSE06's band edges", "program": "VASP 6.6.1, with our DFT code for the band edges and the permittivity, and pydefect 0.10.1 for the correction", "known_error": "Twenty donors' levels were 0.15 eV from measured ones on average, but the seven deeper than 0.1 eV were 0.4 off and the worst 1.4; formation energies were 0.5 eV off for Schottky and Frenkel pairs, nearly all in halides, and a like calculation of neutral oxygen vacancies was 0.8 eV off; those tests had no host whose gap r²SCAN closes."}, "notes": ["Charges from +1 to −1 were calculated, in a supercell of 48 atoms whose images lie 12.6 Å apart. There, at one mean-value k-point, away from Γ, VASP relaxed eight defect structures with PBEsol, and then, with r²SCAN+rVV10, the best at each charge that the defect held. A relaxation stops, often at its first step in the second functional, once it is predicted to gain under 4 meV more in the first or 8 meV in the second, and that gain is counted. One that runs out of steps may have up to 50 meV left. The size correction (after Kumagai and Oba) uses a static permittivity of 9.7 to 19.0 by axis, from our DFT code's perturbation theory with r²SCAN. That functional gives this crystal a direct gap of only 0.08 eV, so the permittivity is a rough one, from a coarse k-mesh that avoids the points of high symmetry.", "The remaining notes are on the crystal's structure and ground state.", "A real form can lie above another if it is made at high pressure or temperature. DFT can also misrank two forms, as r²SCAN puts rutile above anatase, and hcp Co above bcc."], "caution": "Some of these results are doubtful; see the notes after them.", "values": {"host_band_gap_eV": 0.37, "stable_charges": [1, 0], "further_charges_may_be_stable": true, "transition_levels": [{"charges": "+1/0", "above_valence_band_eV": 0.36, "below_conduction_band_eV": 0.01, "kind": "shallow donor"}], "formation_energy_with_fermi_level_at_valence_band_top_eV": {"+1": -0.08, "0": 0.29}, "formation_energy_with_fermi_level_in_mid_gap_eV": 0.11, "growth_for_these_energies": {"favours_the_defect": "most", "chemical_potentials_from_elements_at_0_K_eV": {"In": -0.16, "Cd": -0.2}, "in_equilibrium_with": ["solid KInSb from Alexandria"]}}, "structure": {"origin_choice": 2, "cell": {"a": 4.786, "c": 8.218}, "sites": [["K", "2c", 0.25, 0.25, 0.3431], ["Cd", "2a", 0.75, 0.25, 0], ["Sb", "2c", 0.25, 0.25, 0.7877]], "relaxed_in": "r²SCAN+rVV10", "starting_structure": "a calculated one from the Materials Project"}, "ground_state": {"method": "r²SCAN+rVV10", "program": "our DFT code", "energy_above_hull_meV_per_atom": 6, "magnetic_order": "none"}, "notes_on_the_results": {"notes": ["Aligned by the mean electrostatic potential, HSE06's valence-band top lies 0.12 eV below r²SCAN+rVV10's, and its conduction-band bottom 0.22 eV above r²SCAN+rVV10's, whose gap is 0.04 eV with the supercell's settings. Since its bands meet or nearly do, r²SCAN+rVV10's edges needn't be the same states as HSE06's, so whatever rests on them is rough. Spin–orbit coupling is left out, and may narrow that gap by up to a few tenths of an eV. Unless it is said below, a deep level stays put while those edges move, so its depth changes by that edge's shift.", "The level (+1/0) is shallow: no deeper state of its electron was found by a search that began in PBEsol, and a hydrogen-like model with a calculated band mass of 0.19 free-electron masses binds it by roughly 0.011 eV.", "At a charge of +1, it has 4 Sb at 2.91 Å and 4 Cd at 3.47 Å, where Cd had 4 Sb at 2.96 Å and 4 Cd at 3.38 Å.", "At a charge of −1 the extra electrons spread widely from each of the search's usual starting structures that settled in PBEsol, whose conduction band lies too low. So three distorted starting structures were relaxed again at a k-point where that band lies 0.09 eV higher. None gave a settled structure with those electrons localised in the gap. A DX centre isn't ruled out.", "With the Fermi level at the valence-band top, the formation energy is 2.12 eV at a charge of −1. By these runs that charge is never stable, and in a larger cell the defect may not keep it.", "With the Fermi level less than 0.08 eV above the valence-band top its energy is below zero, so it would form until it had pushed the Fermi level back.", "With so narrow a gap in r²SCAN the bands are far from parabolic, so the band mass is rough, and so is a shallow level's depth. Only the nearest neighbours are listed, so longer bonds may be left out.", "The remaining notes are on the crystal's structure and ground state.", "The crystal lies 6 meV per atom above another structure of this formula, one built by analogy with a form of NaCdSb, in space group Pnma.", "In r²SCAN+rVV10, a gap as narrow as this crystal's is often half the real one, or less."]}, "run_times": {"this_property": ["Our DFT code, r²SCAN single point, 2 runs (6 atoms): 9 s (75 k-points) and 17 s (486 k-points) on 4 vCPUs.", "Our DFT code, r²SCAN single point with band energies, 4 runs (6 atoms, 256 k-points): from 11 s (bands at 4 k-points) to 20 s (bands at 126 k-points) on 4 vCPUs (AMD EPYC), summing to 58 s.", "Our DFT code, HSE06 single point with band energies, 6 runs (6 atoms, 72 k-points): from 50 s (bands at 3 k-points) to 77 s (bands at 6 k-points) on 16 vCPUs (AMD EPYC), summing to 6.1 min.", "Our DFT code, r²SCAN single point with band energies (6 atoms, 108 k-points, bands at 4 k-points): 6 s on 4 vCPUs (AMD EPYC).", "Our DFT code, r²SCAN DFPT permittivity and Born charges with their ground state (6 atoms, 75 k-points): 4.0 min on 4 vCPUs (AMD EPYC).", "Our DFT code, r²SCAN DFPT Γ-point phonons with their ground state (6 atoms, 75 k-points): 8.1 min on 4 vCPUs (AMD EPYC).", "pydefect, finite-size charge corrections, 8 runs: 2 s each on 4 vCPUs, summing to 16 s.", "Its runs, timed or not, include those on the perfect crystal, and any on an element, but not those behind its hull of competing phases."]}}